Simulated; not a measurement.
{"formula": "La2BiRhO6", "space_group": "P2_1/c", "property": "refractive index and optical absorption", "method": {"name": "r²SCAN with spin–orbit coupling, by independent particles, with the shift that would give HSE06's gap without the coupling, and without excitons, local fields or phonons", "program": "dft", "known_error": "In our tests it missed 15 measured gaps of compounds of Tl, Pb or Bi by 0.4 eV on average, mostly too low, and eight refractive indices were 4% too high."}, "notes": ["Each transition is smeared by 0.1 eV, which limits how well an onset is placed.", "r²SCAN misplaces the f levels of La, so the transitions from or to them are unreliable.", "If this gap lies between the filled and the empty d levels of Rh, excitations within that shell can absorb light far below it.", "The onsets share the error of HSE06's gap. In our tests on 13 compounds of Ru, Rh or Os without moments, to which it gave under 2.3 eV, HSE06's gap was always wider than the measured one, by 0.35 eV on average.", "The remaining notes are on the crystal's structure and ground state.", "In our tests on compounds of Rh, Ir, Pd, Pt or Au with oxygen or a halogen, the gap in r²SCAN was typically 30 to 50% narrower than HSE06's, which may itself be too wide.", "With spin–orbit coupling a gap in r²SCAN is usually too narrow, so it needn't be nearer the real one than the gap without."], "values": {"refractive_index_at_long_wavelengths": 2.51, "electronic_permittivity": 6.29, "refractive_index_at_589_nm": 2.73, "refractive_index_at_589_nm_by_polarisation": {"nearly perpendicular to the ab plane": 2.65, "at 8° from a": 2.74, "along b": 2.79}, "birefringence_at_long_wavelengths": 0.101, "birefringence_at_589_nm": 0.135, "abbe_number": null, "onset_of_direct_absorption_at_1_per_μm_eV": 2.61, "onset_above_band_gap_eV": 0.23, "onset_of_direct_absorption_at_10_per_μm_eV": 2.79, "direct_absorption_at_589_nm_per_μm": 0, "efficiency_of_an_ideal_solar_cell_0.5_μm_thick_by_direct_absorption_percent": 9.2}, "structure": {"cell": {"a": 5.723, "b": 6.073, "c": 9.925, "beta": 123.61}, "sites": [["La", "4e", 0.272, 0.0628, 0.75], ["Bi", "2a", 0, 0, 0], ["Rh", "2d", 0.5, 0, 0.5], ["O", "4e", 0.1454, 0.0531, 0.2694], ["O", "4e", 0.2642, 0.6845, 0.0589], ["O", "4e", 0.3936, 0.2111, 0.067]], "relaxed_in": "r²SCAN", "starting_structure": "a calculated one from the Alexandria database"}, "ground_state": {"method": "r²SCAN", "program": "dft", "energy_above_hull_meV_per_atom": 105, "magnetic_order": "none"}, "notes_on_the_results": {"notes": ["Every transition is moved up by 1.07 eV, which without the coupling would make the least direct gap 2.74 eV, as in HSE06. The coupling narrows r²SCAN's least direct gap by 0.13 eV, to 1.55 eV, which the shift makes 2.61 eV. It narrows r²SCAN's band gap by 0.23 eV, and the same change turns the 2.62 eV in HSE06 into 2.39 eV.", "The polarisations' onsets lie close together: their spread, from where one reaches 1 per μm to where all do, is 0.03 eV.", "Up to 10 eV, the mean ε₂, smoothed by 0.1 eV, has peaks of 4.7 at 3.5 eV, 6.5 at 5.5 eV, 5.9 at 7.2 eV and 5.0 at 9.1 eV.", "The mean index rises by 0.3250 from 656 to 486 nm, for an Abbe number of 5.3, which doesn't count, since the crystal absorbs at or near those wavelengths.", "Sunlight (AM1.5G) offers 7.7 mA/cm² above the band gap of 2.39 eV, of which a film 500 nm thick on a mirror, with no reflection at its front, absorbs 4.8 by direct transitions. With only the radiative loss of a perfect absorber with that gap, a film's efficiency would be 9.2%.", "Without the coupling, by the same functional and shift, absorption would reach 1 per μm at 2.75 eV, which is 0.13 eV above its band gap of 2.62 eV; the spread between polarisations would be 0.11 eV; the index at 589 nm would be 2.64; a film's efficiency would be 7.3%."]}, "run_times": {"this_property": ["r²SCAN single point (20 atoms, 36 k-points): 13 s on 4 vCPUs (AMD EPYC).", "HSE06 single point with band energies (20 atoms, 60 k-points, bands at 9 k-points): 49 s on 16 vCPUs (AMD EPYC).", "r²SCAN+SOC single point with band energies (20 atoms, 36 k-points, with a search for the band edges over many further k-points): 12 s on 16 vCPUs (AMD EPYC).", "r²SCAN+SOC single point with independent-particle optics (20 atoms, 108 k-points, 864-point k-mesh for the optics, 420 bands): 14 min on 16 vCPUs (AMD EPYC).", "r²SCAN single point with independent-particle optics (20 atoms, 108 k-points, 864-point k-mesh for the optics, 210 bands): 75 s on 16 vCPUs (AMD EPYC).", "r²SCAN single point with independent-particle optics (20 atoms, 60 k-points, 210 bands, k·p interpolation between the k-points): 1.9 min on 4 vCPUs (AMD EPYC).", "Together these used 4.5 vCPU-hours."]}}